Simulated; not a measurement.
{"formula": "La3AgAu3", "space_group": "Imm2", "property": "plasma frequency and Fermi velocity", "method": {"name": "r²SCAN", "program": "The DFT code and BoltzTraP2 26.3.1", "known_error": "In our tests on 28 metals, its plasma frequencies missed the measured ones by 13% in the median and were mostly too high, most of all in the magnets Fe and FeSn, at 1.7 and 2.6 times the measured."}, "notes": ["BoltzTraP2 interpolated the bands from 507 irreducible k-points. The sums over the Fermi surface are at 300 K, without spin–orbit coupling. The plasma frequency is Drude's, unscreened. All electrons are taken to have one mean free path λ, which isn't calculated. Correlations that make electrons heavier are left out."], "structure": {"cell": {"a": 4.035, "b": 4.509, "c": 20.686}, "sites": [["La", "2a", 0, 0, 0], ["La", "2a", 0, 0, 0.3654], ["La", "2b", 0, 0.5, 0.175], ["Ag", "2b", 0, 0.5, 0.7475], ["Au", "2a", 0, 0, 0.5258], ["Au", "2a", 0, 0, 0.8342], ["Au", "2b", 0, 0.5, 0.6166]], "relaxed_in": "r²SCAN", "starting_structure": "a calculated one from the Alexandria database"}, "values": {"plasma_frequency_eV": 3.25, "rms_fermi_velocity_1e5_m_per_s": 4.02, "resistivity_times_mean_free_path_1e-16_ohm_m2": 20.3, "lowest_plasma_frequency_eV": 2.41, "highest_plasma_frequency_eV": 3.7, "resistivity_times_mean_free_path_along_best_axis_1e-16_ohm_m2": 16.1, "resistivity_times_mean_free_path_along_worst_axis_1e-16_ohm_m2": 33.6}, "ground_state": {"method": "r²SCAN", "program": "dft", "energy_above_hull_meV_per_atom": 36, "magnetic_order": "none"}, "notes_on_the_results": {"notes": ["The plasma frequency is 3.70 eV along b, 3.50 along a and 2.41 along c, with a root mean square of 3.25. On their own k-mesh, these sums have 0.67 states per eV and atom at the Fermi level.", "The resistivity times λ is 16.1 × 10⁻¹⁶ Ω m² along b, 18.0 along a and 33.6 along c, with a harmonic mean of 20.3."]}, "run_times": {"this_property": ["r²SCAN single point with band energies (7 atoms, 240 k-points, bands at 76 k-points): 33 s on 4 vCPUs (AMD EPYC).", "r²SCAN single point with band energies, 4 runs (7 atoms, 240 k-points): from 20 s (bands at 214 k-points) to 34 s (bands at 507 k-points) on 16 vCPUs (AMD EPYC), summing to 1.8 min.", "BoltzTraP2, band interpolation and Boltzmann transport, 3 runs (7 atoms, 6 bands): from 3 s (76 irreducible k-points) to 4 s (507 irreducible k-points) on 4 vCPUs (AMD EPYC), summing to 11 s.", "Together these used 32 vCPU-minutes."]}}